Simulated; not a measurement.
{"formula": "RhPtGa4", "space_group": "P4/mmm", "property": "relaxed structure and formation energy", "method": {"name": "r²SCAN", "program": "dft", "known_error": "On alloys and other crystals with few anions or none in our tests, it missed measured formation enthalpies by 0.05 eV per atom and volumes by 1.5% on average. Its competing phases and elements may have used any of our builds. Put on one zero, their energies agreed within 0.13 meV per atom in nine of ten, but about one magnetic run in fifty ended in another state."}, "notes": ["A learned potential took the relaxation's first steps, and DFT finished it. No distortion of lower symmetry was looked for, except any that an order of spins or orbitals brings, so the crystal may be unstable against one.", "The values with spin–orbit coupling rest on a further run, with no atom moved. All the others leave it out.", "The hull is built from a list of measured and predicted phases of these elements, in the same method. Most of those were relaxed by a learned potential and then loosely by DFT, which in a few left the potential's cell as it was.", "In our tests the cohesive energies of 22 transition metals missed by 0.4 eV per atom on average, and a compound carries its elements' errors in proportion.", "The states at the Fermi level are averaged over about 0.1 eV.", "The formation energy is relative to fcc Rh, fcc Pt and α-Ga.", "Our list of phases has no other structure of this formula, so none was compared."], "structure": {"cell": {"a": 4.139, "c": 5.969}, "sites": [["Rh", "1a", 0, 0, 0], ["Pt", "1d", 0.5, 0.5, 0.5], ["Ga", "4i", 0, 0.5, 0.2432]], "relaxed_in": "r²SCAN", "before_relaxation": {"source": "a calculated one from the Alexandria database", "space_group": "P4/mmm", "cell": {"a": 4.212, "c": 5.95}, "sites": [["Rh", "1a", 0, 0, 0], ["Pt", "1d", 0.5, 0.5, 0.5], ["Ga", "4i", 0, 0.5, 0.2431]]}}, "values": {"formation_energy_eV_per_atom": -0.552, "energy_above_hull_meV_per_atom": 52, "cohesive_energy_eV_per_atom": 4.3, "band_gap_eV": 0.0, "states_at_fermi_level_per_eV_per_atom": 0.39, "unenhanced_sommerfeld_coefficient_mJ_per_K2_per_mol_of_atoms": 0.91, "density_g_per_cm3": 9.37, "volume_Å3_per_atom": 17.04, "magnetic_order": "none", "formation_energy_with_spin_orbit_eV_per_atom": -0.543, "band_gap_with_spin_orbit_eV": 0.0, "states_at_fermi_level_with_spin_orbit_per_eV_per_atom": 0.39, "dimensions_of_bonding": 3, "is_polar": false, "nearest_neighbours_Å": {"Rh–Ga": 2.53, "Pt–Ga": 2.58}, "neighbours": {"Rh": "8 Ga at 2.53 Å [cube]", "Pt": "8 Ga at 2.58 Å [cube]", "Ga": "2 Rh at 2.53 Å, 2 Pt at 2.58 Å and 6 Ga (1 at 2.90, 4 at 2.93 and 1 at 3.07 Å)"}, "lowest_mixture_of_other_formulas": [{"formula": "PtGa2", "space_group": "Fm-3m", "share_of_atoms": 0.5, "formation_energy_eV_per_atom": -0.63, "structure_is_from": "the Materials Project"}, {"formula": "RhGa2", "space_group": "Pnma", "share_of_atoms": 0.5, "formation_energy_eV_per_atom": -0.578, "structure_is_from": "OQMD"}], "energy_above_that_mixture_meV_per_atom": 52}, "notes_on_the_results": {"notes": ["No lower state came from starting with parallel or opposed spins."]}, "run_times": {"relaxation_and_ground_state": ["The learned potential PET-MAD, first guess at the structure, which DFT may not use (6 atoms): 20 s on 4 vCPUs (Intel Xeon).", "r²SCAN single point, 13 runs: from 5 s (6 atoms, 294 k-points, light settings) to 19 s (12 atoms, 150 k-points, spin-polarised, light settings) on 4 vCPUs (AMD EPYC), summing to 2.1 min.", "r²SCAN relaxation (6 atoms, 392 k-points, 4 steps): 11 s on 4 vCPUs (AMD EPYC).", "r²SCAN single point with band energies (6 atoms, 490 k-points, bands at 207 k-points): 12 s on 4 vCPUs (AMD EPYC).", "r²SCAN single point with density of states (6 atoms, 245 k-points, 1,960-point k-mesh for the density of states): 9 s on 4 vCPUs (AMD EPYC).", "r²SCAN+SOC single point with density of states (6 atoms, 245 k-points, 1,960-point k-mesh for the density of states): 15 s on 16 vCPUs (AMD EPYC).", "Together these used 16 vCPU-minutes."]}}